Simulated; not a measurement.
{"formula": "CaSc2Se4", "space_group": "P2/m", "property": "Bader charges", "method": {"name": "r²SCAN+rVV10, with Bader's analysis of the density", "program": "our DFT code", "known_error": "In our tests on over 100 crystals, our DFT code's and VASP's mean charges of an element differed by 0.01 e in the median, and by about 0.3 e at most, in perchlorates, where our DFT code's match a calculation with all the electrons."}, "notes": ["Sites are numbered by element in the order of the structure's list, and are given only where an element's atoms differ by 0.05 e or more.", "A Bader charge is not an oxidation state: in a salt it's usually smaller, and in an alloy it also counts how the atoms share the space.", "Our own script averages the atoms' charges, and gives any maximum of the density on a bond between two like atoms of a non-metal or metalloid to those atoms."], "caution": "The crystal's structure or ground state is in some doubt; see the notes after the results.", "values": {"mean_charges_e": {"Ca": 1.5, "Sc": 1.81, "Se": -1.28}, "charges_of_unlike_sites_e": {"Se1": -1.25, "Se2": -1.31}, "mean_basin_volumes_Å3": {"Ca": 13.6, "Sc": 10.7, "Se": 35.0}}, "structure": {"cell": {"a": 6.645, "b": 3.921, "c": 7.064, "beta": 107.6}, "sites": [["Ca", "1a", 0, 0, 0], ["Sc", "1f", 0, 0.5, 0.5], ["Sc", "1g", 0.5, 0, 0.5], ["Se", "2m", 0.242, 0, 0.7231], ["Se", "2n", 0.2637, 0.5, 0.2692]], "relaxed_in": "r²SCAN+rVV10", "starting_structure": "a calculated one, made by putting other elements into a structure from the Materials Project or the Crystallography Open Database and relaxing it with the learned potential PET-OMat"}, "ground_state": {"method": "r²SCAN+rVV10", "program": "our DFT code", "energy_above_hull_meV_per_atom": 13, "magnetic_order": "none"}, "notes_on_the_results": {"notes": ["The remaining notes are on the crystal's structure and ground state.", "Another structure of this formula, one built by analogy with a form of CaSc₂S₄, in space group Pnma, lies 6 meV per atom below the crystal.", "At its size, the gap in r²SCAN+rVV10 is typically 20 to 40% too narrow, by our tests, and can be under half the real one."]}, "run_times": {"this_property": ["Our DFT code, r²SCAN+rVV10 single point with Bader charges (7 atoms, 240 k-points): 17 s on 4 vCPUs (AMD EPYC)."]}}